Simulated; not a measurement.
{"formula": "LiZn2F5", "space_group": "Cmcm", "property": "orbital make-up of the electronic states", "method": {"name": "r²SCAN, with Löwdin's projections of the states", "program": "our DFT code", "known_error": "In our tests on 61 crystals, our DFT code and VASP agreed within 0.05 eV on a centre and 1 point on a share nine times in ten, but another choice of orbitals often changes a share by 10 to 60% of itself, and typically moves a centre by 0.1 eV, or by 0.3 for an early metal's d and 0.7 for a metal's p."}, "notes": ["Our DFT code projects the states on free atoms' orbitals, made orthogonal by Löwdin's method, and our own script averages over energy, so counts and shares are approximate.", "A shell's centre is the mean energy of the middle 80% of its filled states, over all its element's atoms, and its marks are the means around their 10% and 90% points. Its count includes its share of the bonds, so a formally empty shell has one too.", "What a shell has below the lowest energy that is counted, as in the 2s bands of N, O and F, is left out, so its count can be short.", "In our tests against measurement (in arXiv:1505.05245 and arXiv:2007.11150), r²SCAN put the d states of Zn and Cd 1.6 to 3.2 eV too high.", "Energies are from the valence-band top, and states are counted down to −12 eV, or −17 for Zn 3d. A shell may have gaps between its marks, so its centre is a mean and needn't be a level. Weight in a distant band can pull a mark far out, and the centre too.", "The shares of the highest filled and the lowest empty state are means over any states that are degenerate with them. Those within 0.3 eV can differ, since a flatter band nearby can outweigh that state.", "The remaining notes are on the crystal's structure and ground state.", "The gap of a halide in r²SCAN is typically 25 to 35% too narrow, by our tests."], "caution": "Some of these results are doubtful; see the notes after them.", "values": {"filled_shells": {"Zn 3d": {"electrons_per_atom": 10.0, "centre_eV": -2.96, "lower_mark_eV": -4.6, "upper_mark_eV": -0.9}, "F 2p": {"electrons_per_atom": 5.8, "centre_eV": -2.68, "lower_mark_eV": -4.8, "upper_mark_eV": -0.8}}, "shares_within_0.3_eV_of_the_valence_band_top_percent": {"F 2p": 60, "Zn 3d": 39, "the rest": 1}, "shares_within_0.3_eV_of_the_conduction_band_bottom_percent": {"F 2p": 5, "the rest": 95}, "shares_of_the_highest_filled_state_percent": {"F 2p": 60, "Zn 3d": 39}, "shares_of_the_lowest_empty_state_percent": {"F 2p": 3, "the rest": 97}}, "structure": {"cell": {"a": 3.896, "b": 9.962, "c": 9.979}, "sites": [["Li", "4c", 0, 0.1848, 0.25], ["Zn", "8f", 0, 0.1373, 0.5681], ["F", "4c", 0, 0.7708, 0.25], ["F", "8f", 0, 0.0534, 0.1163], ["F", "8f", 0, 0.3137, 0.064]], "relaxed_in": "r²SCAN", "starting_structure": "a calculated one from the Alexandria database"}, "ground_state": {"method": "r²SCAN", "program": "our DFT code", "energy_above_hull_meV_per_atom": 39, "magnetic_order": "none"}, "notes_on_the_results": {"notes": ["The rest of the states lies in shells that aren't named, such as most elements' outer s, or in no orbital, as between the atoms. At the conduction-band bottom it is so large that the named shells are a poor description. Most metals' empty p shells aren't projected on, so their neighbours' counts and shares take in part of that weight."]}, "run_times": {"this_property": ["Our DFT code, r²SCAN single point with density of states (16 atoms, 147 k-points, 1,350-point k-mesh for the density of states): 34 s on 16 vCPUs (Intel Xeon)."]}}